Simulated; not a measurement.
{"formula": "Zr2V3Mn", "space_group": "R-3m", "property": "optical response and colour of a metal", "method": {"name": "r²SCAN", "program": "dft", "known_error": "In our tests on 21 metals, its reflectance near 633 nm missed the measured one by 4 percentage points in the median, but by 19 to 28 in copper, TiN and AuAl₂, and in an earlier test by 38 in VN."}, "notes": ["The spectrum is that of independent particles, without local fields or spin–orbit coupling. The free electrons' damping isn't calculated, but taken as 0.1 eV. The transitions between bands are smeared by 0.1 eV, and their lifetimes, which would smooth peaks and dips, are left out.", "A reflectance is a flat surface's at normal incidence, and the colour is that of its mirror reflection in daylight. They and ε are means over polarisations. The film is free-standing and has that mean ε, and the sunlight is AM1.5G. The sphere is far smaller than the wavelength, and a value for a range is a mean over photon energy. The dip is the lowest clear local minimum from 390 to 750 nm, and its place is only rough.", "These are the figures of the magnetic order that is given, and can change much with that order. The plasma energy and colour can be far off if the moments are false.", "The lowest plasmon is taken as the first energy at which ε₁ rises through zero with an ε₂ under 2, or under 5 if that zero is sharp. The strongest peak of energy loss can lie far higher. Over 8 eV ε₁ often grazes zero, so the plasmon can be many eV wide, and another zero could have counted. Its energy hasn't been tested against measurement.", "The remaining notes are on the crystal's structure and ground state.", "r²SCAN can give a metal moments that are too large, or that the real one lacks, and can choose the wrong order."], "values": {"unscreened_plasma_energy_of_free_electrons_eV": 3.13, "least_unscreened_plasma_energy_over_polarisations_eV": 2.96, "polarisation_of_plasmon_and_onset": "none, as they are those of the mean ε", "lowest_plasmon_eV": 9.37, "interband_onset_eV": null, "reflectance_percent": {"450 nm": 55, "550 nm": 60, "633 nm": 65, "650 nm": 65}, "permittivity_at_633_nm": {"ε1": -7.7, "ε2": 30}, "dip_in_reflectance": {"wavelength_nm": 410, "reflectance_percent": 52}, "interband_ε2": {"0.5 eV": 88, "0.75 eV": 47, "1 eV": 33, "1.25 eV": 38, "1.5 eV": 41, "2 eV": 28, "3 eV": 17, "5 eV": 10}, "plasmonic_quality_−ε1/ε2_at_633_nm": 0.25, "colour_CIELAB": {"L*": 82, "a*": 2, "b*": 5, "C*": 6}, "sunlight_absorbed_by_an_opaque_piece_percent": 38, "daylight_through_a_10_nm_film_percent": 18, "width_of_hyperbolic_range_eV": 0.0, "absorption_of_a_small_sphere_in_water_um2_per_um3": {"400 to 700 nm": 13, "700 to 1350 nm": 3.4}, "mean_interband_ε2_from_800_to_2500_nm": 45}, "structure": {"cell": {"a": 5.261, "c": 12.534}, "sites": [["Zr", "6c", 0, 0, 0.3749], ["V", "9d", 0.5, 0, 0.5], ["Mn", "3a", 0, 0, 0]], "relaxed_in": "r²SCAN", "starting_structure": "a calculated one from the Alexandria database"}, "ground_state": {"method": "r²SCAN", "program": "dft", "energy_above_hull_meV_per_atom": 13, "magnetic_order": "ferrimagnetic"}, "notes_on_the_results": {"notes": ["The free electrons' plasma energy is 3.13 eV (3.2 across c and 3.0 along c). The mean ε₁ first rises through zero at 0.92 eV, but with an ε₂ of 36 that is too damped to count as a plasmon. The lowest zero that is sharp, or has little loss, is the plasmon at 9.37 eV.", "Up to 8 eV, the mean ε₂ of the transitions between bands has a local peak of 42 at 1.4 eV. It is already over 1 at 0.3 eV, the lowest energy that is looked at, so no onset is given. A clear window, in which it stays under 1 just above the plasmon, is looked for only where the plasmon lies under 5 eV.", "At 633 nm, depending on the polarisation, it reflects 64% across c and 66% along c, a contrast of 2 points.", "The absorption of a small sphere of it in water has no strong, clear peak between 0.5 and 5 eV, but rises to 51 μm² per μm³ by 5 eV. The sphere's plasmon needs ε₁ near −3.5 and a small ε₂.", "From 3.11 eV to 3.36 eV, ε₁ is negative for one polarisation and positive for another, and that is the widest of several such stretches. But to count as hyperbolic it has to be larger in size than ε₂ in both, and no such range is 0.05 eV wide. Within that stretch it comes nearest at 3.20 eV, where ε is −2.0 + 18i across c and 0.82 + 16i along c."]}, "run_times": {"this_property": ["r²SCAN single point with independent-particle optics (6 atoms, 1,024 k-points, 102 bands, k·p interpolation between the k-points, spin-polarised): 1.8 min on 4 vCPUs (AMD EPYC)."]}}